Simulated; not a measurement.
{"formula": "Ba4BiSbO", "space_group": "I4mm", "property": "band gap", "method": {"name": "HSE06, without phonons or spin–orbit coupling, but for the values that name the coupling", "program": "dft", "known_error": "In our tests on 56 compounds of Tl, Pb or Bi, HSE06 without spin–orbit coupling missed the measured gap by 0.5 eV on average, and was usually too wide."}, "notes": ["The change that spin–orbit coupling makes to the gap is from HSE06 made self-consistent with it.", "In our tests on 16 gaps under 4 eV, HSE06 with the coupling was 0.2 eV narrower than measured on average, and it can be 1 eV narrower in an ionic crystal.", "Coordinates of k are in the reciprocal axes of the conventional cell.", "The remaining notes are on the crystal's structure and ground state.", "The ground state's two gaps alone don't show whether spin–orbit coupling has inverted the bands."], "caution": "Some of these results are doubtful; see the notes after them.", "structure": {"cell": {"a": 5.237, "c": 18.7}, "sites": [["Ba", "2a", 0, 0, 0], ["Ba", "2a", 0, 0, 0.3462], ["Ba", "4b", 0, 0.5, 0.1625], ["Bi", "2a", 0, 0, 0.8028], ["Sb", "2a", 0, 0, 0.5291], ["O", "2a", 0, 0, 0.1426]], "relaxed_in": "r²SCAN+rVV10", "starting_structure": "a calculated one from the Open Quantum Materials Database"}, "values": {"band_gap_eV": 1.12, "gap_type": "direct", "valence_top_at": "zone-boundary point k = (0, 0, 1)", "conduction_bottom_at": "zone-boundary point k = (0, 0, 1)", "least_direct_gap_eV": 1.12, "band_gap_with_spin_orbit_eV": 0.7, "least_direct_gap_with_spin_orbit_eV": 0.7}, "ground_state": {"method": "r²SCAN+rVV10", "program": "dft", "energy_above_hull_meV_per_atom": 0, "band_gap_eV": 0.89, "band_gap_with_spin_orbit_eV": 0.51, "magnetic_order": "none"}, "notes_on_the_results": {"notes": ["In so narrow a gap the coupling may have inverted the bands, which this calculation doesn't check.", "The remaining notes are on the crystal's structure and ground state.", "The crystal's relaxation moved far from the starting structure."]}, "run_times": {"this_property": ["HSE06 single point with band energies, 2 runs (7 atoms): 24 s (32 k-points, bands at 1 k-point) and 37 s (75 k-points, bands at 2 k-points) on 16 vCPUs (AMD EPYC).", "HSE06+SOC single point with band energies (7 atoms, 75 k-points, bands at 1 k-point): 3.4 min on 16 vCPUs (AMD EPYC).", "Together these used 70 vCPU-minutes."]}}